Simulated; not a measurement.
{"formula": "BaGd2ZnO5", "space_group": "Pnma", "property": "permittivity and refractive index", "units": {}, "notes": ["The starting structure is a measured one from the Crystallography Open Database, with 36 atoms in the primitive cell.", "Each ground state has the lowest of a few collinear magnetic orders, which needn't be the real crystal's.", "A method without structure_from relaxed the crystal itself. Its time sums all of its runs on this crystal, with any search of magnetic orders. A method with structure_from starts from that ground state, whose runs its time leaves out, and so does one with relaxed_again_from, which then relaxes the crystal by its own method. Runs on elements and free atoms, which many crystals share, are mostly left out too. Machines differ, so like runs' times can differ severalfold. K-points are counted before symmetry."], "calculated": {"the local density approximation": [{"method": "LDA", "program": "dft", "structure_from": "LDA", "calculation": "the dielectric response", "magnetic_order_of_its_ground_state": "ferrimagnetic", "qualified_as": {"refractive index": "of the electrons alone, at long wavelengths", "birefringence": "of the electrons alone, at long wavelengths; in size"}, "values": {"static permittivity": 21.7, "electronic permittivity": 4.95, "refractive index": 2.22, "birefringence": 0.0323}, "details": {"static permittivity": "a mean over directions, with 20.4 along a, 24.6 along b and 20.2 along c of the calculated Pnma cell", "electronic permittivity": "a mean over directions, with 5.03 along a, 4.92 along b and 4.88 along c of the calculated Pnma cell", "refractive index": "a mean over directions, with 2.24 along a, 2.22 along b and 2.21 along c of the calculated Pnma cell"}, "vCPU_hours": 28, "longest_run": "LDA DFPT Γ-point phonons, permittivity and Born charges with their ground state (36 atoms, 36 k-points, 144-point k-mesh for the field's response in a reduced basis, spin-polarised): 1.7 h on 16 vCPUs (Intel Xeon)"}], "GGAs": [{"method": "BLYP", "program": "dft", "structure_from": "BLYP", "calculation": "the dielectric response", "magnetic_order_of_its_ground_state": "ferrimagnetic", "qualified_as": {"refractive index": "of the electrons alone, at long wavelengths", "birefringence": "of the electrons alone, at long wavelengths; in size"}, "values": {"static permittivity": 30.4, "electronic permittivity": 4.67, "refractive index": 2.16, "birefringence": 0.0316}, "details": {"static permittivity": "a mean over directions, with 28 along a, 36.6 along b and 26.5 along c of the calculated Pnma cell", "electronic permittivity": "a mean over directions, with 4.73 along a, 4.69 along b and 4.59 along c of the calculated Pnma cell", "refractive index": "a mean over directions, with 2.17 along a, 2.16 along b and 2.14 along c of the calculated Pnma cell"}, "vCPU_hours": 16, "longest_run": "BLYP DFPT Γ-point phonons, permittivity and Born charges with their ground state (36 atoms, 36 k-points, 144-point k-mesh for the field's response in a reduced basis, spin-polarised): 30 min on 32 vCPUs (AMD EPYC)"}, {"method": "PBE", "program": "dft", "structure_from": "PBE", "calculation": "the dielectric response", "magnetic_order_of_its_ground_state": "ferrimagnetic", "qualified_as": {"refractive index": "of the electrons alone, at long wavelengths", "birefringence": "of the electrons alone, at long wavelengths; in size"}, "values": {"static permittivity": 27.0, "electronic permittivity": 4.81, "refractive index": 2.19, "birefringence": 0.0325}, "details": {"static permittivity": "a mean over directions, with 24.9 along a, 31.5 along b and 24.7 along c of the calculated Pnma cell", "electronic permittivity": "a mean over directions, with 4.88 along a, 4.81 along b and 4.74 along c of the calculated Pnma cell", "refractive index": "a mean over directions, with 2.21 along a, 2.19 along b and 2.18 along c of the calculated Pnma cell"}, "vCPU_hours": 29, "longest_run": "PBE DFPT Γ-point phonons, permittivity and Born charges with their ground state (36 atoms, 36 k-points, 144-point k-mesh for the field's response in a reduced basis, spin-polarised): 1.8 h on 16 vCPUs (Intel Xeon)"}, {"method": "PBEsol", "program": "dft", "structure_from": "PBEsol", "calculation": "the dielectric response", "magnetic_order_of_its_ground_state": "ferrimagnetic", "qualified_as": {"refractive index": "of the electrons alone, at long wavelengths", "birefringence": "of the electrons alone, at long wavelengths; in size"}, "values": {"static permittivity": 23.8, "electronic permittivity": 4.92, "refractive index": 2.22, "birefringence": 0.0326}, "details": {"static permittivity": "a mean over directions, with 22.1 along a, 27.1 along b and 22.1 along c of the calculated Pnma cell", "electronic permittivity": "a mean over directions, with 5 along a, 4.91 along b and 4.85 along c of the calculated Pnma cell", "refractive index": "a mean over directions, with 2.24 along a, 2.21 along b and 2.2 along c of the calculated Pnma cell"}, "vCPU_hours": 24, "longest_run": "PBEsol DFPT Γ-point phonons, permittivity and Born charges with their ground state (36 atoms, 36 k-points, 144-point k-mesh for the field's response in a reduced basis, spin-polarised): 88 min on 16 vCPUs (Intel Xeon)"}, {"method": "revPBE", "program": "dft", "structure_from": "revPBE", "calculation": "the dielectric response", "magnetic_order_of_its_ground_state": "ferrimagnetic", "qualified_as": {"refractive index": "of the electrons alone, at long wavelengths", "birefringence": "of the electrons alone, at long wavelengths; in size"}, "values": {"static permittivity": 30.3, "electronic permittivity": 4.77, "refractive index": 2.18, "birefringence": 0.0322}, "details": {"static permittivity": "a mean over directions, with 27.5 along a, 36.1 along b and 27.2 along c of the calculated Pnma cell", "electronic permittivity": "a mean over directions, with 4.84 along a, 4.78 along b and 4.7 along c of the calculated Pnma cell", "refractive index": "a mean over directions, with 2.2 along a, 2.19 along b and 2.17 along c of the calculated Pnma cell"}, "vCPU_hours": 13, "longest_run": "revPBE DFPT Γ-point phonons, permittivity and Born charges with their ground state (36 atoms, 36 k-points, 144-point k-mesh for the field's response in a reduced basis, spin-polarised): 48 min on 16 vCPUs (AMD EPYC)"}, {"method": "RPBE", "program": "dft", "structure_from": "RPBE", "calculation": "the dielectric response", "magnetic_order_of_its_ground_state": "ferrimagnetic", "qualified_as": {"refractive index": "of the electrons alone, at long wavelengths", "birefringence": "of the electrons alone, at long wavelengths; in size"}, "values": {"static permittivity": 31.7, "electronic permittivity": 4.75, "refractive index": 2.18, "birefringence": 0.0321}, "details": {"static permittivity": "a mean over directions, with 28.6 along a, 38.3 along b and 28.2 along c of the calculated Pnma cell", "electronic permittivity": "a mean over directions, with 4.82 along a, 4.77 along b and 4.68 along c of the calculated Pnma cell", "refractive index": "a mean over directions, with 2.2 along a, 2.18 along b and 2.16 along c of the calculated Pnma cell"}, "vCPU_hours": 19, "longest_run": "RPBE DFPT Γ-point phonons, permittivity and Born charges with their ground state (36 atoms, 36 k-points, 144-point k-mesh for the field's response in a reduced basis, spin-polarised): 36 min on 32 vCPUs (AMD EPYC)"}], "GGAs with dispersion forces": [{"method": "PBE+D3", "program": "dft", "structure_from": "PBE+D3", "calculation": "the dielectric response", "magnetic_order_of_its_ground_state": "ferrimagnetic", "qualified_as": {"refractive index": "of the electrons alone, at long wavelengths", "birefringence": "of the electrons alone, at long wavelengths; in size"}, "values": {"static permittivity": 23.8, "electronic permittivity": 4.83, "refractive index": 2.2, "birefringence": 0.0334}, "details": {"static permittivity": "a mean over directions, with 22.2 along a, 27.3 along b and 22.1 along c of the calculated Pnma cell", "electronic permittivity": "a mean over directions, with 4.91 along a, 4.82 along b and 4.76 along c of the calculated Pnma cell", "refractive index": "a mean over directions, with 2.22 along a, 2.2 along b and 2.18 along c of the calculated Pnma cell"}, "vCPU_hours": 23, "longest_run": "PBE+D3 DFPT Γ-point phonons, permittivity and Born charges with their ground state (36 atoms, 36 k-points, 144-point k-mesh for the field's response in a reduced basis, spin-polarised): 88 min on 16 vCPUs (Intel Xeon)"}, {"method": "revPBE+D3", "program": "dft", "structure_from": "revPBE+D3", "calculation": "the dielectric response", "magnetic_order_of_its_ground_state": "ferrimagnetic", "qualified_as": {"refractive index": "of the electrons alone, at long wavelengths", "birefringence": "of the electrons alone, at long wavelengths; in size"}, "values": {"static permittivity": 23.6, "electronic permittivity": 4.81, "refractive index": 2.19, "birefringence": 0.0341}, "details": {"static permittivity": "a mean over directions, with 22 along a, 27.1 along b and 21.9 along c of the calculated Pnma cell", "electronic permittivity": "a mean over directions, with 4.88 along a, 4.8 along b and 4.73 along c of the calculated Pnma cell", "refractive index": "a mean over directions, with 2.21 along a, 2.19 along b and 2.18 along c of the calculated Pnma cell"}, "vCPU_hours": 30, "longest_run": "revPBE+D3 DFPT Γ-point phonons, permittivity and Born charges with their ground state (36 atoms, 36 k-points, 144-point k-mesh for the field's response in a reduced basis, spin-polarised): 1.8 h on 16 vCPUs (Intel Xeon)"}], "meta-GGAs": [{"method": "r²SCAN+D3, with HSE06's ε∞", "program": "dft", "structure_from": "r²SCAN+D3", "calculation": "the dielectric response", "magnetic_order_of_its_ground_state": "antiferromagnetic, undecided", "values": {"static permittivity": 20.2}, "details": {"static permittivity": "a mean over directions, with 19.1 along a, 22.7 along b and 18.9 along c of the calculated Pnma cell"}, "vCPU_hours": 54, "longest_run": "r²SCAN+D3 finite-difference Γ-point phonons with their ground state (36 atoms, 16 k-points, spin-polarised): 33 min on 16 vCPUs (AMD EPYC)", "time_is_shared_with": ["HSE06"]}, {"method": "r²SCAN+D4, with HSE06's ε∞", "program": "dft", "structure_from": "r²SCAN+D4", "calculation": "the dielectric response", "magnetic_order_of_its_ground_state": "antiferromagnetic, undecided", "values": {"static permittivity": 20.7}, "details": {"static permittivity": "a mean over directions, with 19.5 along a, 23.4 along b and 19.3 along c of the calculated Pnma cell"}, "vCPU_hours": 65, "longest_run": "r²SCAN+D4 finite-difference Γ-point phonons with their ground state (36 atoms, 16 k-points, spin-polarised): 38 min on 16 vCPUs (AMD EPYC)", "time_is_shared_with": ["HSE06"]}, {"method": "r²SCAN+rVV10, with HSE06's ε∞", "program": "dft", "structure_from": "r²SCAN+rVV10", "calculation": "the dielectric response", "magnetic_order_of_its_ground_state": "antiferromagnetic, undecided", "values": {"static permittivity": 19.9}, "details": {"static permittivity": "a mean over directions, with 18.8 along a, 22.3 along b and 18.6 along c of the calculated Pnma cell"}, "vCPU_hours": 71, "longest_run": "r²SCAN+rVV10 finite-difference Γ-point phonons with their ground state (36 atoms, 16 k-points, spin-polarised): 54 min on 16 vCPUs (AMD EPYC)", "time_is_shared_with": ["HSE06"]}, {"method": "r²SCAN, with HSE06's ε∞", "program": "dft", "structure_from": "r²SCAN", "calculation": "the dielectric response", "magnetic_order_of_its_ground_state": "antiferromagnetic, undecided", "values": {"static permittivity": 21.3}, "details": {"static permittivity": "a mean over directions, with 20 along a, 24 along b and 19.8 along c of the calculated Pnma cell"}, "vCPU_hours": 62, "longest_run": "r²SCAN finite-difference Γ-point phonons with their ground state (36 atoms, 16 k-points, spin-polarised): 69 min on 16 vCPUs (Intel Xeon)", "time_is_shared_with": ["HSE06"]}], "hybrid functionals": [{"method": "HSE06", "program": "dft", "structure_from": "r²SCAN", "calculation": "the dielectric response", "magnetic_order_of_its_ground_state": "antiferromagnetic, undecided", "qualified_as": {"electronic permittivity": "on the structure from r²SCAN", "refractive index": "on the structure from r²SCAN, of the electrons alone, at long wavelengths", "birefringence": "on the structure from r²SCAN, of the electrons alone, at long wavelengths; in size"}, "values": {"electronic permittivity": 4.1, "refractive index": 2.03, "birefringence": 0.022}, "details": {"electronic permittivity": "a mean over directions, with 4.15 along a, 4.1 along b and 4.06 along c of the calculated Pnma cell", "refractive index": "a mean over directions, with 2.04 along a, 2.02 along b and 2.02 along c of the calculated Pnma cell"}, "vCPU_hours": 12, "longest_run": "HSE06 DFPT permittivity and Born charges with their ground state (36 atoms, 6 k-points, spin-polarised): 21 min on 32 vCPUs (AMD EPYC)", "time_is_shared_with": ["r²SCAN, with HSE06's ε∞"]}, {"method": "HSE06", "program": "dft", "structure_from": "r²SCAN+rVV10", "calculation": "the dielectric response", "magnetic_order_of_its_ground_state": "antiferromagnetic, undecided", "qualified_as": {"electronic permittivity": "on the structure from r²SCAN+rVV10", "refractive index": "on the structure from r²SCAN+rVV10, of the electrons alone, at long wavelengths", "birefringence": "on the structure from r²SCAN+rVV10, of the electrons alone, at long wavelengths; in size"}, "values": {"electronic permittivity": 4.12, "refractive index": 2.03, "birefringence": 0.0223}, "details": {"electronic permittivity": "a mean over directions, with 4.17 along a, 4.11 along b and 4.08 along c of the calculated Pnma cell", "refractive index": "a mean over directions, with 2.04 along a, 2.03 along b and 2.02 along c of the calculated Pnma cell"}, "vCPU_hours": 15, "longest_run": "HSE06 DFPT permittivity and Born charges with their ground state (36 atoms, 6 k-points, spin-polarised): 28 min on 32 vCPUs (Intel Xeon)", "time_is_shared_with": ["r²SCAN+rVV10, with HSE06's ε∞"]}, {"method": "HSE06", "program": "dft", "structure_from": "r²SCAN+D3", "calculation": "the dielectric response", "magnetic_order_of_its_ground_state": "antiferromagnetic, undecided", "qualified_as": {"electronic permittivity": "on the structure from r²SCAN+D3", "refractive index": "on the structure from r²SCAN+D3, of the electrons alone, at long wavelengths", "birefringence": "on the structure from r²SCAN+D3, of the electrons alone, at long wavelengths; in size"}, "values": {"electronic permittivity": 4.12, "refractive index": 2.03, "birefringence": 0.0224}, "details": {"electronic permittivity": "a mean over directions, with 4.17 along a, 4.11 along b and 4.07 along c of the calculated Pnma cell", "refractive index": "a mean over directions, with 2.04 along a, 2.03 along b and 2.02 along c of the calculated Pnma cell"}, "vCPU_hours": 9.6, "longest_run": "HSE06 DFPT permittivity and Born charges with their ground state (36 atoms, 6 k-points, spin-polarised): 17 min on 32 vCPUs (AMD EPYC)", "time_is_shared_with": ["r²SCAN+D3, with HSE06's ε∞"]}, {"method": "HSE06", "program": "dft", "structure_from": "r²SCAN+D4", "calculation": "the dielectric response", "magnetic_order_of_its_ground_state": "antiferromagnetic, undecided", "qualified_as": {"electronic permittivity": "on the structure from r²SCAN+D4", "refractive index": "on the structure from r²SCAN+D4, of the electrons alone, at long wavelengths", "birefringence": "on the structure from r²SCAN+D4, of the electrons alone, at long wavelengths; in size"}, "values": {"electronic permittivity": 4.11, "refractive index": 2.03, "birefringence": 0.0223}, "details": {"electronic permittivity": "a mean over directions, with 4.16 along a, 4.1 along b and 4.07 along c of the calculated Pnma cell", "refractive index": "a mean over directions, with 2.04 along a, 2.03 along b and 2.02 along c of the calculated Pnma cell"}, "vCPU_hours": 17, "longest_run": "HSE06 DFPT permittivity and Born charges with their ground state (36 atoms, 6 k-points, spin-polarised): 32 min on 32 vCPUs (AMD EPYC)", "time_is_shared_with": ["r²SCAN+D4, with HSE06's ε∞"]}, {"method": "HSE06+D3", "program": "dft", "structure_from": "HSE06+D3", "calculation": "the dielectric response", "magnetic_order_of_its_ground_state": "antiferromagnetic, undecided", "qualified_as": {"refractive index": "of the electrons alone, at long wavelengths", "birefringence": "of the electrons alone, at long wavelengths; in size"}, "values": {"static permittivity": 19.8, "electronic permittivity": 4.12, "refractive index": 2.03, "birefringence": 0.0226}, "details": {"static permittivity": "a mean over directions, with 18.4 along a, 22.4 along b and 18.5 along c of the calculated Pnma cell", "electronic permittivity": "a mean over directions, with 4.17 along a, 4.11 along b and 4.08 along c of the calculated Pnma cell", "refractive index": "a mean over directions, with 2.04 along a, 2.03 along b and 2.02 along c of the calculated Pnma cell"}, "vCPU_hours": 111, "longest_run": "HSE06+D3 DFPT Γ-point phonons with their ground state (36 atoms, 8 k-points, spin-polarised): 2.2 h on 32 vCPUs (AMD EPYC)"}, {"method": "HSEsol", "program": "dft", "structure_from": "HSEsol", "calculation": "the dielectric response", "magnetic_order_of_its_ground_state": "antiferromagnetic, undecided", "qualified_as": {"refractive index": "of the electrons alone, at long wavelengths", "birefringence": "of the electrons alone, at long wavelengths; in size"}, "values": {"static permittivity": 21.0, "electronic permittivity": 4.15, "refractive index": 2.04, "birefringence": 0.0218}, "details": {"static permittivity": "a mean over directions, with 19.5 along a, 23.9 along b and 19.6 along c of the calculated Pnma cell", "electronic permittivity": "a mean over directions, with 4.2 along a, 4.14 along b and 4.11 along c of the calculated Pnma cell", "refractive index": "a mean over directions, with 2.05 along a, 2.03 along b and 2.03 along c of the calculated Pnma cell"}, "vCPU_hours": 129, "longest_run": "HSEsol DFPT Γ-point phonons with their ground state (36 atoms, 8 k-points, spin-polarised): 2.2 h on 32 vCPUs (AMD EPYC)"}]}, "without_a_value": [{"methods": ["the dielectric response, on HSE06"], "why": "It ran, and gave no value of this that we count. Its report says: This tool's values are printed only as calculated, and are too unsure to count as results. The response to a field didn't converge with the k-points of our usual mesh, and a run on a finer one gave no result. "}, {"methods": ["the dielectric response, on PBE0"], "why": "It ran, and gave no value of this that we count. Its report says: This tool's values are printed only as calculated, and are too unsure to count as results. The response to a field didn't converge with the k-points of our usual mesh, and a run on a finer one gave no result. "}, {"methods": ["the dielectric response, on B3LYP"], "why": "It ran, and gave no value of this that we count. Its report says: This tool's values are printed only as calculated, and are too unsure to count as results. It has a soft vibration that may be polar, which may need a finer k-mesh than is used for a cell of this size."}, {"methods": ["the dielectric response, on r²SCANh"], "why": "It ran, and gave no value of this that we count. Its report says: A magnet's response isn't set up here in r²SCANh."}, {"methods": ["the dielectric response, on r²SCAN0"], "why": "It ran, and gave no value of this that we count. Its report says: A magnet's response isn't set up here in r²SCAN0."}], "notes_on_the_results": {"notes_on_several_methods": [{"methods": ["r²SCAN+D3, with HSE06's ε∞", "r²SCAN+D4, with HSE06's ε∞", "r²SCAN+rVV10, with HSE06's ε∞", "r²SCAN, with HSE06's ε∞", "HSE06"], "note": "The field's k-mesh was a little too coarse. So the response is corrected by half of the change that PBEsol shows from that mesh to a converged one, since HSE06's electronic permittivity changed by about that share in our tests."}]}}